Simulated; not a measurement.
{"formula": "La3AgSiSe7", "space_group": "P6_3", "property": "effective masses", "method": {"name": "r²SCAN without spin–orbit coupling or phonons, as the bare bands' conductivity masses, averaged over each edge's carriers at 300 K", "program": "The DFT code and BoltzTraP2 26.3.1", "known_error": "In our tests against HSE06 with spin–orbit coupling, r²SCAN's mean masses were 8% off for the electrons of 12 semiconductors and 13% off for the holes of nine, which were mostly too light."}, "notes": ["A carrier's mass is the harmonic mean over directions.", "The distance to the next band is the least at one k-point, among the states within 0.1 eV of the edge.", "Coordinates of k are in the reciprocal axes of the conventional cell.", "The remaining notes are on the crystal's structure and ground state.", "r²SCAN puts Cu's and Ag's filled d levels too high, so such a compound's gap is typically 0.6 to 1.1 eV too narrow, and can close."], "caution": "The crystal's structure or ground state is in some doubt; see the notes after the results.", "structure": {"cell": {"a": 10.9, "c": 6.103}, "sites": [["Ag", "2a", 0, 0, 0], ["La", "6c", 0.1247, 0.3578, 0.4606], ["Si", "2b", "1/3", "2/3", 0.8696], ["Se", "2b", "1/3", "2/3", 0.2381], ["Se", "6c", 0.0916, 0.266, 0.9745], ["Se", "6c", 0.1125, 0.5884, 0.7249]], "relaxed_in": "r²SCAN", "starting_structure": "a measured one from the Crystallography Open Database"}, "values": {"electron_mass_mₑ": 1.1, "electron_masses_by_direction_mₑ": {"in the ab plane": 1.5, "along c": 0.7}, "electron_density_of_states_mass_mₑ": 1.7, "effective_density_of_conduction_states_at_300_K_per_cm3": 5.5e+19, "conduction_bottom_at": "K", "distance_to_the_next_conduction_band_eV": 0.35, "hole_mass_mₑ": 1.6, "hole_masses_by_direction_mₑ": {"in the ab plane": 1.3, "along c": 3.8}, "hole_density_of_states_mass_mₑ": 2.3, "effective_density_of_valence_states_at_300_K_per_cm3": 8.6e+19, "valence_top_at": "near k = (0, 0, 0.14)", "distance_to_the_next_valence_band_eV": 0.0}, "ground_state": {"method": "r²SCAN", "program": "dft", "energy_above_hull_meV_per_atom": 0, "magnetic_order": "none"}, "notes_on_the_results": {"notes": ["The remaining notes are on the crystal's structure and ground state.", "Its volume ends 8% larger than in the measured structure from which it began, which is beyond the usual error."]}, "run_times": {"this_property": ["r²SCAN single point with band energies, 6 runs (24 atoms, 36 k-points): from 25 s (bands at 16 k-points) to 3.5 min (bands at 320 k-points) on 16 vCPUs (AMD EPYC), summing to 11 min.", "BoltzTraP2, band interpolation and Boltzmann transport (24 atoms, 7 bands, 266 irreducible k-points): 7 s on 4 vCPUs (Intel Xeon).", "Together these used 2.9 vCPU-hours."]}}